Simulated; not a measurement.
{"formula": "MnFeP2", "space_group": "P2_1/m", "property": "orbital make-up of the electronic states", "method": {"name": "r²SCAN, with Löwdin's projections of the states", "program": "our DFT code", "known_error": "In our tests on 61 crystals, our DFT code and VASP agreed within 0.05 eV on a centre and 1 point on a share nine times in ten, but another choice of orbitals often changes a share by 10 to 60% of itself, and typically moves a centre by 0.1 eV, or by 0.3 for an early metal's d and 0.7 for a metal's p."}, "notes": ["Our DFT code projects the states on free atoms' orbitals, made orthogonal by Löwdin's method, and our own script averages over energy, so counts and shares are approximate.", "A shell's centre is the mean energy of the middle 80% of its filled states, over all its element's atoms, and its marks are the means around their 10% and 90% points. Its count includes its share of the bonds, so a formally empty shell has one too.", "Energies are from the Fermi level, and states are counted down to −12 eV, or −17 for P 3p. A shell may have gaps between its marks, so its centre is a mean and needn't be a level. Weight in a distant band can pull a mark far out, and the centre too.", "Densities of states are of both spins, and are converged to about 5%, except beside narrow peaks and in dips. Those at the Fermi level are averaged over about 0.1 eV, so beside a steep edge they take in its tail.", "The rest of the states lies in shells that aren't named, such as most elements' outer s, or in no orbital, as between the atoms. Most metals' empty p shells aren't projected on, so their neighbours' counts and shares take in part of that weight.", "The remaining notes are on the crystal's structure and ground state.", "r²SCAN puts the magnetic metals Cr, Fe and Co too low in energy beside many of their compounds, so one that has been made can seem unstable, most of all where that element is among its competing phases.", "r²SCAN can give a metal moments that are too large, or that the real one lacks, and can choose the wrong order."], "caution": "The crystal's structure or ground state is in some doubt; see the notes after the results.", "values": {"filled_shells": {"Mn 3d": {"electrons_per_atom": 5.9, "centre_eV": -2.66, "lower_mark_eV": -5.5, "upper_mark_eV": -0.8}, "Fe 3d": {"electrons_per_atom": 7.0, "centre_eV": -2.55, "lower_mark_eV": -5.3, "upper_mark_eV": -0.8}, "P 3p": {"electrons_per_atom": 3.6, "centre_eV": -5.08, "lower_mark_eV": -8.5, "upper_mark_eV": -2.4}}, "states_at_the_fermi_level_per_eV_per_atom": 0.3, "mean_states_per_eV_per_atom_in_ranges_from_the_fermi_level": {"−1.5 to 0 eV": 0.71, "−0.3 to 0 eV": 0.33, "0 to 0.3 eV": 0.46, "0 to 1.5 eV": 0.56}, "shares_at_the_fermi_level_percent": {"Fe 3d": 44, "Mn 3d": 39, "P 3p": 11, "the rest": 6}, "states_at_the_fermi_level_per_eV_per_atom_of_its_element": {"Mn 3d": 0.47, "Fe 3d": 0.53, "P 3p": 0.067}}, "structure": {"cell": {"a": 5.193, "b": 3.145, "c": 5.798, "beta": 90.3}, "sites": [["Mn", "2e", 0.0032, 0.25, 0.1955], ["Fe", "2e", 0.5053, 0.25, 0.2989], ["P", "2e", 0.1944, 0.25, 0.5683], ["P", "2e", 0.6844, 0.25, 0.9288]], "relaxed_in": "r²SCAN", "starting_structure": "a calculated one from the Open Quantum Materials Database"}, "ground_state": {"method": "r²SCAN", "program": "our DFT code", "energy_above_hull_meV_per_atom": 18, "magnetic_order": "antiferromagnetic"}, "notes_on_the_results": {"notes": ["Within 1.5 eV of the Fermi level the density of states, per eV and atom and averaged over about 0.1 eV, is highest (1.13) at −1.25 eV. Within 1.5 eV of the Fermi level it is lowest (0.28) at −0.05 eV.", "The remaining notes are on the crystal's structure and ground state.", "Another structure of this formula, one from the Materials Project in space group Pmc2_1, lies 14 meV per atom below the crystal."]}, "run_times": {"this_property": ["Our DFT code, r²SCAN single point with density of states (16 atoms, 275 k-points, 1,701-point k-mesh for the density of states, spin-polarised): 1.9 min on 16 vCPUs (Intel Xeon)."]}}